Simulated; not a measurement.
{"material": "amorphous SiO₂/largely crystalline HfO₂ with an oxide layer of 75% V and 25% La", "family": "dipole layers between amorphous silica and largely crystalline hafnia", "design": {"dopant": "La", "codopant": "V", "share": 75}, "added_cations_1e14_per_cm2": {"La": 1.81, "V": 5.44}, "method": "Learned potentials made this structure. NEP89 quenched the two films, and PET-MAD relaxed them, and then, with every mass set to 25 u, melted the middle of the stack at 5000 K, held it at 3200 K for 4.5 ps, cooled it to 1400 K in 9 ps and then to 100 K, and relaxed it. r²SCAN at 500 eV (PAW, Γ point, dipole correction) then relaxed it for up to 12 steps, towards 0.12 eV/Å. Atoms tagged 0 stayed where the potentials put them, and those tagged 2 moved as one body. The undoped stacks' and crystalline oxides' values were calculated beforehand in the DFT code, with the same PAW files. A threshold shift is the vacuum step of a blank, which is the same stack with a layer of HfO₂, less this stack's.", "check_against_measurements": "This method missed its check: for six elements, differences between mean shifts were 0.32 V off, where 0.25 was allowed and predicting no change gives 0.44. That supports a large change's direction, and not its size. The other quantities are unchecked. No measured shift was compared for V.", "limits": "There is no silicon channel, gate metal or fixed charge, and the layer was put at the interface by hand. The potentials have no explicit long-range electrostatics. PET-MAD's energies favour large dipoles more than r²SCAN's do, so it probably exaggerates differences between layers. The slab's free faces can set its gap. The melt's height is fixed by an assumed volume for each oxide, which the added thickness mostly repeats.", "note": "This is one small glass. Its step scatters from glass to glass by 0.6 to 1.2 V, depending on the layer, so only the mean of many is a prediction. A state's shares are as the DFT code divides it among the atoms, and another division would give other shares.", "zero_of_the_shifts": "The blank only adds HfO₂ to HfO₂, which should shift nothing, yet its vacuum step lies 0.26 ± 0.05 V from that of the stack with no layer, for an unknown cause. So the zero of these shifts is unsure by about that much, and those from the blank were mostly more negative than the measured ones.", "threshold_shift_of_all_cells_V": {"mean": -0.343, "standard_error": 0.073, "cells": 127, "mean_from_the_stack_with_no_layer": -0.077}, "r2SCAN": {"vacuum_step_hafnia_less_silica_eV": -1.585, "slab_gap_eV": 1.894, "highest_filled_state_shares": {"O": 0.94, "Si": 0.0, "Hf": 0.06, "V": 0.0, "La": 0.0}, "lowest_empty_state_shares": {"O": 0.23, "Si": 0.0, "Hf": 0.02, "V": 0.74, "La": 0.0}, "threshold_shift_V": 0.065, "largest_force_left_eV_per_angstrom": 0.318, "dopants": {"La": {"effective_coordination_number": 4.02, "oxygen_bond_angstrom": 2.344, "share_of_its_oxygens_on_Si": 0.56, "share_of_its_oxygens_on_Hf": 0.22}, "V": {"effective_coordination_number": 3.89, "oxygen_bond_angstrom": 1.737, "share_of_its_oxygens_on_Si": 0.08, "share_of_its_oxygens_on_Hf": 0.62}}, "Si_O_Si_bridges": 45, "oxygens_on_one_Si": 6, "O_O_bonds": 0}, "structure_from_the_learned_potentials": {"cell_angstrom": [10.5, 10.5, 30.0], "elements": "O Si O Si O O O Si O O Si Si O O Si Si O Si O Si O O O O O O Si O O Si Si O Si O O O O O O O O O Si O Si Si Si Si O O O O O O O O Si Si O O O O Si Si O O Si O O O O Si O O Hf O Hf O O O O O O O Hf Hf O Hf O O O O O O O O O O O Hf O Hf O O O Hf Hf O Hf O Hf O O O O Hf O O O O O Hf Hf Hf O Hf O Hf O O O O O Hf Hf O Hf Hf Hf O Hf O Hf O V O O O La V O O O O O O O O V O O O V V O O O O La V", "tags": "10011010111001110001011000111001110010000001100101111000100010110011111012112111111111122212211122222221211122212221212122211111222121122221112211111111111111111111111111", "positions_angstrom": [[5.186, 7.484, 17.538], [8.084, 5.656, 6.681], [2.458, 1.23, 7.878], [0.69, 1.672, 12.064], [4.028, 6.09, 10.015], [4.621, 7.228, 5.586], [2.361, 3.156, 9.936], [8.967, 0.831, 7.266], [1.684, 7.203, 13.455], [5.874, 7.636, 10.15], [2.826, 3.471, 11.463], [7.81, 8.662, 6.883], [7.625, 8.585, 8.516], [8.442, 7.116, 10.623], [1.466, 6.227, 12.224], [6.478, 9.01, 9.583], [8.011, 5.58, 8.31], [2.859, 3.557, 5.848], [8.404, 7.239, 6.355], [8.477, 8.566, 11.415], [5.014, 1.647, 7.324], [5.501, 6.427, 12.448], [10.127, 2.879, 11.928], [6.356, 9.006, 6.251], [0.539, 3.223, 8.046], [4.599, 8.04, 8.05], [5.863, 3.316, 10.899], [9.056, 4.632, 10.436], [8.439, 8.218, 12.968], [5.016, 5.669, 6.001], [3.93, 6.607, 8.476], [7.254, 9.549, 10.903], [1.233, 7.378, 9.323], [2.418, 4.916, 12.037], [9.648, 1.973, 6.317], [4.716, 5.544, 7.578], [0.834, 0.805, 10.695], [10.43, 6.488, 9.034], [6.643, 5.344, 5.916], [5.637, 10.237, 8.84], [2.336, 6.854, 8.234], [2.965, 3.714, 7.46], [6.07, 1.26, 8.471], [6.832, 2.626, 11.996], [5.419, 6.253, 10.868], [10.417, 3.417, 6.527], [4.815, 8.59, 6.521], [9.531, 1.005, 14.574], [9.85, 0.458, 8.56], [9.767, 9.401, 10.938], [8.216, 1.794, 14.034], [2.135, 2.316, 12.377], [1.597, 7.118, 10.869], [3.967, 4.629, 5.254], [7.546, 1.38, 7.824], [0.984, 8.976, 9.126], [7.362, 3.033, 13.456], [3.644, 0.997, 6.736], [3.87, 9.921, 6.306], [9.304, 4.615, 6.297], [6.234, 4.853, 10.53], [1.226, 3.705, 5.545], [8.967, 5.999, 9.565], [9.519, 4.365, 11.952], [8.76, 9.914, 6.478], [3.258, 1.998, 5.489], [0.091, 10.169, 9.78], [3.147, 9.818, 15.521], [5.926, 2.336, 9.638], [8.309, 4.368, 13.105], [0.198, 0.831, 13.377], [2.073, 2.758, 8.412], [8.449, 5.065, 20.857], [3.257, 9.028, 22.924], [8.521, 3.664, 19.401], [8.512, 7.626, 21.142], [1.505, 7.914, 23.21], [10.231, 7.585, 19.208], [6.823, 7.66, 19.321], [8.23, 7.22, 17.348], [9.721, 5.133, 18.635], [9.982, 2.226, 18.768], [4.946, 2.398, 21.061], [3.675, 4.996, 18.674], [3.205, 1.008, 20.623], [1.399, 8.86, 19.455], [6.908, 10.107, 19.065], [10.256, 0.001, 24.313], [8.504, 4.098, 24.739], [5.003, 4.098, 24.746], [3.762, 1.964, 18.826], [8.507, 1.293, 24.688], [1.507, 9.352, 24.737], [4.907, 9.941, 17.239], [4.862, 7.634, 20.897], [2.733, 7.271, 18.809], [10.255, 9.028, 22.924], [8.504, 9.35, 24.739], [5.005, 6.541, 24.689], [3.257, 5.248, 24.315], [10.252, 1.251, 22.728], [3.257, 10.498, 24.316], [1.502, 6.542, 24.682], [8.675, 2.431, 21.044], [1.501, 1.294, 24.685], [10.351, 1.062, 20.628], [10.286, 6.141, 20.608], [5.594, 3.35, 17.233], [6.755, 10.499, 24.315], [3.258, 3.778, 22.924], [8.504, 2.663, 23.213], [10.224, 10.066, 19.151], [6.751, 3.779, 22.925], [3.257, 1.252, 22.733], [5.006, 9.349, 24.742], [3.167, 6.146, 20.529], [6.75, 6.502, 22.733], [5.018, 5.042, 20.776], [6.753, 9.03, 22.923], [1.534, 2.256, 21.026], [10.255, 6.501, 22.729], [8.504, 7.914, 23.213], [6.754, 5.247, 24.317], [3.312, 0.781, 17.159], [5.025, 10.387, 20.732], [8.564, 8.922, 19.582], [0.206, 7.704, 16.614], [5.175, 9.011, 19.212], [1.508, 4.1, 24.739], [3.256, 6.502, 22.731], [5.009, 1.292, 24.691], [6.792, 5.101, 18.804], [8.506, 6.54, 24.683], [5.039, 3.548, 19.305], [6.683, 6.235, 20.713], [10.256, 3.776, 22.924], [5.005, 7.911, 23.214], [1.507, 2.663, 23.211], [10.256, 5.248, 24.312], [9.449, 10.049, 15.159], [6.781, 0.988, 20.635], [1.519, 10.286, 20.895], [5.004, 2.661, 23.216], [6.754, 1.253, 22.731], [2.925, 5.986, 17.319], [3.983, 2.064, 15.705], [10.098, 2.05, 15.749], [3.044, 7.354, 16.162], [0.936, 8.844, 14.778], [4.889, 3.517, 15.768], [9.448, 5.484, 15.829], [5.431, 8.29, 14.903], [8.523, 10.392, 20.979], [1.543, 7.645, 21.078], [6.499, 5.734, 16.125], [1.754, 2.747, 17.233], [1.47, 5.135, 20.622], [10.469, 5.57, 12.407], [6.69, 6.481, 17.568], [3.14, 9.954, 18.989], [6.172, 3.555, 14.435], [6.844, 2.506, 19.261], [9.93, 6.287, 17.124], [4.341, 8.633, 16.053], [3.8, 4.815, 16.022], [1.288, 0.296, 17.154], [1.386, 5.53, 17.203], [4.406, 3.3, 11.578], [7.134, 6.652, 13.93], [0.45, 1.817, 17.254]]}, "structure_after_r2SCAN": {"cell_angstrom": [10.5, 10.5, 30.0], "elements": "O Si O Si O O O Si O O Si Si O O Si Si O Si O Si O O O O O O Si O O Si Si O Si O O O O O O O O O Si O Si Si Si Si O O O O O O O O Si Si O O O O Si Si O O Si O O O O Si O O Hf O Hf O O O O O O O Hf Hf O Hf O O O O O O O O O O O Hf O Hf O O O Hf Hf O Hf O Hf O O O O Hf O O O O O Hf Hf Hf O Hf O Hf O O O O O Hf Hf O Hf Hf Hf O Hf O Hf O V O O O La V O O O O O O O O V O O O V V O O O O La V", "tags": "10011010111001110001011000111001110010000001100101111000100010110011111012112111111111122212211122222221211122212221212122211111222121122221112211111111111111111111111111", "positions_angstrom": [[5.745, 7.232, 17.217], [8.084, 5.656, 6.681], [2.458, 1.23, 7.878], [0.837, 1.641, 12.007], [4.043, 6.065, 10.002], [4.621, 7.228, 5.586], [2.408, 3.161, 9.929], [8.967, 0.831, 7.266], [1.8, 7.192, 13.441], [5.871, 7.645, 10.162], [2.917, 3.466, 11.445], [7.81, 8.662, 6.883], [7.625, 8.585, 8.516], [8.45, 7.12, 10.637], [1.558, 6.227, 12.205], [6.476, 9.014, 9.58], [8.011, 5.58, 8.31], [2.859, 3.557, 5.848], [8.404, 7.239, 6.355], [8.504, 8.603, 11.386], [5.014, 1.647, 7.324], [5.498, 6.368, 12.426], [10.31, 2.875, 11.827], [6.356, 9.006, 6.251], [0.539, 3.223, 8.046], [4.599, 8.04, 8.05], [5.941, 3.333, 10.871], [9.094, 4.632, 10.43], [8.494, 8.265, 12.94], [5.016, 5.669, 6.001], [3.93, 6.607, 8.476], [7.261, 9.558, 10.892], [1.236, 7.381, 9.318], [2.483, 4.896, 12.034], [9.648, 1.973, 6.317], [4.716, 5.544, 7.578], [0.947, 0.784, 10.635], [10.43, 6.488, 9.034], [6.643, 5.344, 5.916], [5.637, 10.237, 8.84], [2.336, 6.854, 8.234], [2.965, 3.714, 7.46], [6.07, 1.26, 8.471], [6.959, 2.62, 11.913], [5.43, 6.242, 10.844], [10.417, 3.417, 6.527], [4.815, 8.59, 6.521], [9.716, 0.961, 14.522], [9.85, 0.458, 8.56], [9.777, 9.45, 10.916], [8.344, 1.656, 13.944], [2.284, 2.267, 12.345], [1.647, 7.119, 10.852], [3.967, 4.629, 5.254], [7.546, 1.38, 7.824], [0.984, 8.976, 9.126], [7.555, 2.935, 13.366], [3.644, 0.997, 6.736], [3.87, 9.921, 6.306], [9.304, 4.615, 6.297], [6.3, 4.873, 10.499], [1.226, 3.705, 5.545], [8.97, 6.002, 9.564], [9.668, 4.338, 11.898], [8.76, 9.914, 6.478], [3.258, 1.998, 5.489], [0.12, 10.184, 9.757], [3.505, 9.792, 15.369], [5.928, 2.351, 9.618], [8.507, 4.268, 13.09], [0.328, 0.799, 13.299], [2.073, 2.758, 8.412], [8.884, 4.887, 20.746], [3.64, 8.841, 22.797], [8.906, 3.549, 19.25], [8.822, 7.469, 21.008], [1.888, 7.727, 23.082], [10.626, 7.399, 19.257], [7.081, 7.508, 19.227], [8.791, 7.406, 17.512], [10.13, 5.081, 18.447], [10.333, 2.141, 18.644], [5.325, 2.217, 20.92], [4.16, 4.936, 18.558], [3.53, 0.896, 20.472], [1.772, 8.717, 19.295], [7.214, 9.926, 18.959], [10.639, -0.186, 24.185], [8.887, 3.912, 24.611], [5.386, 3.911, 24.619], [4.086, 1.924, 18.668], [8.89, 1.106, 24.56], [1.89, 9.166, 24.609], [5.247, 9.732, 17.145], [5.267, 7.476, 20.884], [3.509, 7.334, 18.772], [10.638, 8.841, 22.796], [8.887, 9.163, 24.611], [5.388, 6.354, 24.562], [3.64, 5.061, 24.187], [10.635, 1.064, 22.601], [3.64, 10.31, 24.188], [1.885, 6.355, 24.554], [9.04, 2.28, 20.902], [1.884, 1.107, 24.558], [10.686, 0.892, 20.476], [10.736, 5.912, 20.546], [5.977, 3.301, 17.105], [7.138, 10.312, 24.188], [3.641, 3.592, 22.796], [8.886, 2.476, 23.085], [10.576, 9.901, 19.004], [7.134, 3.592, 22.798], [3.64, 1.064, 22.605], [5.389, 9.162, 24.615], [3.624, 6.023, 20.454], [7.133, 6.315, 22.606], [5.446, 4.873, 20.679], [7.136, 8.843, 22.795], [1.887, 2.106, 20.901], [10.638, 6.314, 22.601], [8.887, 7.727, 23.085], [7.137, 5.06, 24.189], [3.711, 0.642, 17.051], [5.325, 10.209, 20.57], [8.889, 8.749, 19.419], [1.054, 8.052, 17.158], [5.433, 8.786, 19.145], [1.891, 3.913, 24.611], [3.639, 6.315, 22.604], [5.392, 1.105, 24.564], [7.262, 5.004, 18.669], [8.889, 6.352, 24.555], [5.438, 3.407, 19.189], [7.115, 6.072, 20.597], [10.639, 3.59, 22.796], [5.388, 7.724, 23.086], [1.89, 2.476, 23.084], [10.639, 5.061, 24.184], [9.728, 10.032, 15.193], [7.132, 0.814, 20.482], [1.862, 10.13, 20.757], [5.387, 2.474, 23.088], [7.137, 1.066, 22.604], [3.508, 5.99, 17.253], [4.226, 2.042, 15.646], [10.242, 2.111, 15.605], [3.504, 7.329, 16.026], [1.155, 8.748, 14.898], [5.182, 3.444, 15.681], [10.28, 6.275, 15.746], [5.808, 8.349, 14.656], [8.878, 10.243, 20.824], [1.992, 7.466, 20.936], [7.478, 5.664, 16.011], [1.815, 3.132, 17.001], [1.938, 4.965, 20.448], [10.553, 5.584, 12.366], [7.282, 6.43, 17.447], [3.417, 9.946, 18.819], [6.387, 3.502, 14.35], [7.228, 2.378, 19.132], [10.572, 6.574, 17.302], [4.712, 8.605, 15.828], [4.233, 4.856, 15.917], [1.691, 0.533, 16.953], [1.928, 5.682, 17.314], [4.501, 3.332, 11.581], [7.282, 6.578, 13.727], [0.737, 1.983, 17.051]]}, "run_times": ["melt and quench of 2 cells with the learned potential PET-MAD, 64 runs (170 atoms): 3,049 to 9,246 s each on 4 vCPUs (AMD EPYC).", "r²SCAN relaxation, 128 runs (170 atoms): 120 to 1,245 s each on 16 vCPUs (AMD EPYC, Intel Xeon).", "HSE06 single point, 4 runs (170 atoms): 857 to 1,393 s each on 16 vCPUs (AMD EPYC, Intel Xeon)."]}